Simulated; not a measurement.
{"formula": "Zr5Ru4Zn", "space_group": "P4/mmm", "property": "Mössbauer parameters", "of": {"nucleus": "99Ru"}, "method": {"name": "r²SCAN", "program": "dft", "known_error": "In our tests its isomer shifts missed 11 measured ones by 0.06 mm/s on average, of a range of 1.9."}, "notes": ["The parameters are for atoms at rest. Velocities are for the γ ray of 89.4 keV. The coupling is eQVzz, for the excited level's tabulated quadrupole moment Q of +231 mb (Stone, IAEA, INDC(NDS)-0833, 2021). A site's number counts its element's sites in the structure's order.", "The isomer shift is against Ru metal, from the density at the nucleus by a straight line that is fitted to the measured shifts of 11 sites. Four of those are complex ions, which we calculated in salts of our own choice. We haven't compared this nucleus's calculated couplings with measured ones."], "structure": {"cell": {"a": 3.267, "c": 16.408}, "sites": [["Zr", "1a", 0, 0, 0], ["Zr", "2g", 0, 0, 0.1985], ["Zr", "2g", 0, 0, 0.3963], ["Ru", "2h", 0.5, 0.5, 0.0991], ["Ru", "2h", 0.5, 0.5, 0.2977], ["Zn", "1d", 0.5, 0.5, 0.5]], "relaxed_in": "r²SCAN", "starting_structure": "a calculated one from the Alexandria database"}, "values": {"sites": {"Ru1": {"isomer_shift_mm_per_s": -0.05, "quadrupole_coupling_mm_per_s": -0.04, "Vzz_1e21_V_per_m2": -0.49, "asymmetry": 0, "Vzz_axis": "along c"}, "Ru2": {"isomer_shift_mm_per_s": 0.0, "quadrupole_coupling_mm_per_s": -0.04, "Vzz_1e21_V_per_m2": -0.46, "asymmetry": 0, "Vzz_axis": "along c"}}, "mean_isomer_shift_mm_per_s": -0.02}, "ground_state": {"method": "r²SCAN", "program": "dft", "energy_above_hull_meV_per_atom": 7, "magnetic_order": "none"}, "notes_on_the_results": {"notes": ["At Ru1, a coarser mesh of k-points changes the quadrupole coupling by 0.01 mm/s.", "By Löwdin's projections, Ru1's d orbitals hold 7.43 electrons, and dxy + dx²−y² − (dxz + dyz)/2 − dz² is −0.01, with z along the axis of Vzz; Ru2's d orbitals hold 7.42 electrons, and dxy + dx²−y² − (dxz + dyz)/2 − dz² is 0.00, with z along the axis of Vzz. These counts move charge from anions to cations, so they compare only between sites with like neighbours, and to about 0.03 electron. A positive imbalance makes Vzz more positive, but uneven p orbitals, which aren't counted, often outweigh it."]}, "run_times": {"this_property": ["r²SCAN single point with electric field gradients, 2 runs (10 atoms): 11 s (1,176 k-points) and 18 s (2,352 k-points) on 16 vCPUs (AMD EPYC).", "r²SCAN single point (10 atoms, 484 k-points): 24 s on 4 vCPUs (AMD EPYC).", "Together these used 9.3 vCPU-minutes."]}}